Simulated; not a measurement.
{"formula": "La3InO", "space_group": "Pm-3m", "property": "electric field gradients and quadrupole couplings", "method": {"name": "r²SCAN+rVV10", "program": "dft", "known_error": "In our tests on 74 crystals, 83 quadrupole couplings of various elements lay typically 10% from the measured ones, and within 25% four times in five, though small ones can be far off."}, "notes": ["The gradients are for atoms at rest. Vzz is the tensor's principal value of largest size. A coupling is the size of eQVzz/h, for the isotope's tabulated quadrupole moment Q (Stone, IAEA, INDC(NDS)-0833, 2021).", "Spin–orbit coupling is left out, which can move the gradients at and beside In. In our tests it moved some heavy elements' by next to nothing, and Bi's in Bi₂Se₃ by over half."], "structure": {"cell": {"a": 5.062}, "sites": [["La", "3c", 0, 0.5, 0.5], ["In", "1a", 0, 0, 0], ["O", "1b", 0.5, 0.5, 0.5]], "relaxed_in": "r²SCAN+rVV10", "starting_structure": "a calculated one from the Alexandria database"}, "values": {"sites": {"La": {"Vzz_1e21_V_per_m2": -10.4, "asymmetry": 0.0, "Vzz_axis": "along ⟨100⟩ (towards a neighbouring O)", "isotope": "139La", "quadrupole_coupling_size_MHz": 51.6, "highest_NQR_line_MHz": 11.1}, "In": {"Vzz_1e21_V_per_m2": 0.0}, "O": {"Vzz_1e21_V_per_m2": 0.0}}}, "ground_state": {"method": "r²SCAN+rVV10", "program": "dft", "energy_above_hull_meV_per_atom": 0, "magnetic_order": "none"}, "notes_on_the_results": {"notes": ["Among the atoms of La, Vzz lies along 3 different directions."]}, "run_times": {"this_property": ["r²SCAN+rVV10 single point with electric field gradients, 2 runs (5 atoms): 13 s (1,458 k-points) and 18 s (3,456 k-points) on 4 vCPUs."]}}